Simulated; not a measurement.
{"formula": "ZrIr2Si2", "space_group": "P4/nmm", "property": "orbital make-up of the electronic states", "method": {"name": "r²SCAN, with Löwdin's projections of the states", "program": "our DFT code", "known_error": "In our tests on 61 crystals, our DFT code and VASP agreed within 0.05 eV on a centre and 1 point on a share nine times in ten, but another choice of orbitals often changes a share by 10 to 60% of itself, and typically moves a centre by 0.1 eV, or by 0.3 for an early metal's d and 0.7 for a metal's p."}, "notes": ["Our DFT code projects the states on free atoms' orbitals, made orthogonal by Löwdin's method, and our own script averages over energy, so counts and shares are approximate.", "A shell's centre is the mean energy of the middle 80% of its filled states, over all its element's atoms, and its marks are the means around their 10% and 90% points. Its count includes its share of the bonds, so a formally empty shell has one too.", "Energies are from the Fermi level, and states are counted down to −12 eV, or −17 for Zr 4d and Si 3p. A shell may have gaps between its marks, so its centre is a mean and needn't be a level. Weight in a distant band can pull a mark far out, and the centre too.", "Densities of states are of both spins, and are converged to about 5%, except beside narrow peaks and in dips. Those at the Fermi level are averaged over about 0.1 eV, so beside a steep edge they take in its tail.", "The rest of the states lies in shells that aren't named, such as most elements' outer s, or in no orbital, as between the atoms. Most metals' empty p shells aren't projected on, so their neighbours' counts and shares take in part of that weight.", "These states are calculated without spin–orbit coupling, which would split Ir 5d."], "values": {"filled_shells": {"Zr 4d": {"electrons_per_atom": 3.0, "centre_eV": -2.45, "lower_mark_eV": -6.9, "upper_mark_eV": -0.3}, "Ir 5d": {"electrons_per_atom": 8.1, "centre_eV": -3.78, "lower_mark_eV": -6.5, "upper_mark_eV": -1.6}, "Si 3p": {"electrons_per_atom": 2.8, "centre_eV": -4.63, "lower_mark_eV": -7.7, "upper_mark_eV": -1.0}}, "states_at_the_fermi_level_per_eV_per_atom": 0.55, "mean_states_per_eV_per_atom_in_ranges_from_the_fermi_level": {"−1.5 to 0 eV": 0.54, "−0.3 to 0 eV": 0.47, "0 to 0.3 eV": 0.36, "0 to 1.5 eV": 0.39}, "shares_at_the_fermi_level_percent": {"Zr 4d": 51, "Ir 5d": 24, "Si 3p": 14, "the rest": 11}, "states_at_the_fermi_level_per_eV_per_atom_of_its_element": {"Zr 4d": 1.39, "Ir 5d": 0.33, "Si 3p": 0.19}}, "structure": {"origin_choice": 2, "cell": {"a": 4.025, "c": 9.701}, "sites": [["Zr", "2c", 0.25, 0.25, 0.2509], ["Ir", "2a", 0.75, 0.25, 0], ["Ir", "2c", 0.25, 0.25, 0.6289], ["Si", "2b", 0.75, 0.25, 0.5], ["Si", "2c", 0.25, 0.25, 0.8656]], "relaxed_in": "r²SCAN", "starting_structure": "a calculated one, made by putting other elements into a structure from the Materials Project or the Crystallography Open Database and relaxing it with the learned potential PET-OMat"}, "ground_state": {"method": "r²SCAN", "program": "our DFT code", "energy_above_hull_meV_per_atom": 11, "magnetic_order": "none"}, "notes_on_the_results": {"notes": ["Within 1.5 eV of the Fermi level the density of states, per eV and atom and averaged over about 0.1 eV, is highest (0.96) at the upper end of that range. Within 1.5 eV of the Fermi level it is lowest (0.27) at +0.75 eV."]}, "run_times": {"this_property": ["Our DFT code, r²SCAN single point with density of states (10 atoms, 324 k-points, 1,792-point k-mesh for the density of states): 13 s on 16 vCPUs (AMD EPYC)."]}}